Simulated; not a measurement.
{"formula": "K2BaPbF8", "space_group": "P2/m", "property": "refractive index and optical absorption", "method": {"name": "r²SCAN by independent particles, moved to HSE06's gap, without excitons, local fields, phonons or spin–orbit coupling", "program": "dft", "known_error": "In our tests on 54 crystals with direct gaps over 1.2 eV, it missed the refractive index measured below the gap by 3% on average, while Abbe numbers were about a quarter too high, and absorption near the edge was often only half the measured."}, "notes": ["If p, d or f levels of Pb form a band edge, spin–orbit coupling mixes them, which can brighten a weak or forbidden transition, though not one that parity forbids, and can shrink the spread between polarisations.", "The onsets rest on HSE06's gap, which is too narrow in such halides, and leave out excitons, which lower a real edge and so take back part of that error. In our tests on five, that gap lay from 1.5 eV under the measured edge of absorption to 0.3 above it.", "The remaining notes are on the crystal's structure and ground state.", "The gap of a halide in r²SCAN is typically 25 to 35% too narrow, by our tests."], "values": {"refractive_index_at_long_wavelengths": 1.5, "electronic_permittivity": 2.25, "refractive_index_at_589_nm": 1.52, "refractive_index_at_589_nm_by_polarisation": {"at 39° from c": 1.49, "along b": 1.52, "at 45° from a": 1.53}, "birefringence_at_long_wavelengths": 0.035, "birefringence_at_589_nm": 0.037, "abbe_number": 47, "onset_of_direct_absorption_at_1_per_μm_eV": 4.5, "onset_above_band_gap_eV": 0.47, "onset_of_direct_absorption_at_10_per_μm_eV": 5.9, "direct_absorption_at_589_nm_per_μm": 0, "efficiency_of_an_ideal_solar_cell_0.5_μm_thick_by_direct_absorption_percent": 0.0}, "structure": {"cell": {"a": 4.267, "b": 8.188, "c": 6.101, "beta": 95.86}, "sites": [["K", "2i", 0, 0.2542, 0], ["Ba", "1g", 0.5, 0, 0.5], ["Pb", "1h", 0.5, 0.5, 0.5], ["F", "2m", 0.026, 0, 0.746], ["F", "2n", 0.0708, 0.5, 0.3021], ["F", "4o", 0.4389, 0.3013, 0.7117]], "relaxed_in": "r²SCAN", "starting_structure": "a calculated one from the Alexandria database"}, "ground_state": {"method": "r²SCAN", "program": "dft", "energy_above_hull_meV_per_atom": 51, "magnetic_order": "none"}, "notes_on_the_results": {"notes": ["Every transition is moved up by 1.34 eV, which makes the least direct gap 4.04 eV, as in HSE06. That is also its band gap, to within 0.02 eV.", "The transition across r²SCAN's least direct gap, at Γ, is weak: its Kane energy 2|p|²/m is 0.01 eV, as a mean over polarisations. No transition at that point up to 3.0 eV higher has a mean Kane energy of 1 eV.", "Direct absorption that is under 1 per μm, but can still matter in a thick piece, begins at the least direct gap of 4.04 eV.", "Some polarisation reaches 1 per μm at 4.18 eV, and at 4.76 eV all of them do, a spread of 0.58 eV. The first polarisation lies at 11° from a and the last at 34° from a, 45° apart. In between, the strongest absorption falls back to 0.90 per μm, at 4.44 eV.", "Up to 11 eV, the mean ε₂, smoothed by 0.1 eV, has peaks of 1.1 at 6.1 eV, 0.54 at 7.0 eV and 3.0 at 8.2 eV."]}, "run_times": {"this_property": ["HSE06 single point with band energies (12 atoms, 48 k-points, bands at 5 k-points): 11 s on 16 vCPUs (AMD EPYC).", "r²SCAN single point with independent-particle optics (12 atoms, 84 k-points, 97 bands, k·p interpolation between the k-points): 38 s on 4 vCPUs (Intel Xeon).", "r²SCAN single point with independent-particle optics (12 atoms, 84 k-points, 1 k-point for the optics, 27 empty bands): 17 s on 4 vCPUs (Intel Xeon).", "Together these used 6.6 vCPU-minutes."]}}